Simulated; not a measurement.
{"formula": "IrB", "space_group": "Cmcm", "property": "phonon-limited electrical resistivity", "method": {"name": "Harmonic phonons and their coupling to the electrons by linear response in PBEsol, with spin–orbit coupling, and then the Boltzmann equation, whose result our own script scales to the converged plasma energy", "program": "dft", "known_error": "In our tests on 16 heavy metals it gave 0.6 to 1.3 times the measured resistivities, and typically 0.85 times."}, "notes": ["The mesh of phonons stands for a supercell 11 Å wide. The electrons' smearing of 0.4 eV, with which the phonons were calculated, can hide a weak charge-density wave. For the sums over the Fermi surface, the phonons and their coupling were interpolated onto a much denser mesh.", "The resistivity that is given without an axis is the inverse of the conductivity's mean over directions, the mean free path is a mean too, and the plasma energy a root mean square.", "In our tests on 19 superconductors, which were without spin–orbit coupling, λ in PBEsol missed the value inferred from experiment by a factor of 1.4 on average.", "It's in PBEsol since we don't run r²SCAN's linear response with spin–orbit coupling."], "caution": "Some of these results are doubtful; see the notes after them.", "structure": {"cell": {"a": 3.984, "b": 5.853, "c": 3.944}, "sites": [["Ir", "4c", 0, 0.2466, 0.25], ["B", "4c", 0, 0.6057, 0.25]], "relaxed_in": "r²SCAN", "starting_structure": "a calculated one from the Open Quantum Materials Database"}, "values": {"resistivity_300K_microohm_cm": 13, "resistivity_by_axis_300K_microohm_cm": {"a": 10, "b": 16, "c": 13}, "resistivity_rise_300K_percent_per_K": 0.39, "resistivity_77K_microohm_cm": 2.1, "resistivity_of_8nm_wire_along_best_of_three_axes_300K_microohm_cm": 24, "current_weighted_mean_free_path_300K_nm": 28, "drude_lifetime_300K_fs": 34, "electronic_thermal_conductivity_by_wiedemann_franz_300K_W_per_m_K": 58, "plasma_energy_eV": 3.4, "plasma_energy_by_axis_eV": {"a": 3.8, "b": 2.9, "c": 3.4}, "root_mean_square_fermi_speed_1e6_m_per_s": 0.66, "states_of_both_spins_at_fermi_level_per_eV_per_atom": 0.11, "electron_phonon_coupling_lambda": 0.15, "transport_electron_phonon_coupling": 0.14, "phonon_energy_below_which_half_of_the_transport_coupling_lies_meV": 13, "phonon_energy_below_which_half_of_the_resistivity_at_77K_lies_meV": 10}, "ground_state": {"method": "r²SCAN", "program": "dft", "energy_above_hull_meV_per_atom": 0, "magnetic_order": "none"}, "notes_on_the_results": {"notes": ["The values aren't for the structure given, but for the one to which it relaxes again in PBEsol without spin–orbit coupling, where its volume is 3.3% smaller and its cell's proportions change by 4%.", "In μΩ cm, the resistivity is 1207 times the transport coupling, λ_tr, over the square of the plasma energy in eV, times 0.89 for how fully 300 K excites the phonons, and times 0.95 for the rest: the current favours the states that scatter least, and the bands change within kT of the Fermi level. The rise with temperature and the value at 77 K are by Ziman's formula, which at 77 K lay 10 to 80% above the full Boltzmann equation in our tests.", "The wire is a square one along a, the best of three directions at right angles, whose walls scatter every electron diffusely. Wires in other directions may differ: in our two tests on cubic metals, they gave up to 7% more in NiAl, and about twice as much in ReO₃.", "The mean free path isn't scaled to the converged plasma energy, and its convergence with the mesh for the Fermi surface wasn't checked. With an eighth of the points on the mesh for the Fermi surface, the resistivity comes out within 1%, and the wire's differs by 1%. The full mesh's density of states is within 3% of the converged one. The phonons' own mesh wasn't refined. At q = (0, 0, 0.5), q = (0, 1, 0.5) and q = (0.5, 0.5, 0.5) in the reciprocal axes of the cell that is given, where a distortion would double the primitive cell, the phonons are merely interpolated, so an instability there could be missed.", "The remaining notes are on the crystal's structure and ground state.", "Learned potentials relaxed some other structures of this formula and put them higher, and DFT didn't calculate them, so one may still be lower."]}, "run_times": {"this_property": ["PBEsol single point (4 atoms, 192 k-points): 4 s on 4 vCPUs (AMD EPYC).", "PBEsol relaxation (4 atoms, 896 k-points, 8 steps): 11 s on 4 vCPUs (AMD EPYC).", "PBEsol relaxation (4 atoms, 4,608 k-points, 7 steps): 13 s on 16 vCPUs (AMD EPYC).", "PBEsol+SOC DFPT electron–phonon coupling with its ground state, Boltzmann resistivity and Eliashberg equations (4 atoms, 972 k-points, 36-point q-mesh, 18,432-point fine k- and q-mesh): 35 min on 60 vCPUs (Intel Xeon).", "Together these used 35 vCPU-hours."]}}